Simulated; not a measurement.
{"material": "amorphous Tm₀.₉Mg₀.₁O₁.₄₅ on 4H-SiC", "family": "amorphous insulators on GaN and silicon carbide", "design": {"channel": "4H-SiC", "host": "Tm", "guest": "Mg", "share": 0.1, "nitrogen": 0}, "what": "one periodic stack of partly crystallised Tm₀.₉Mg₀.₁O₁.₄₅ and 4H-SiC(0001), with two interfaces", "formula": "Mg4Tm34C120H24O67Si120", "method": "Quenched from the melt with the learned potential PET-MAD, and partly relaxed in r²SCAN (our DFT code) with the channel's inner planes held. The barriers use this stack's line-up, HSE06 edges for the channel, and dielectric-dependent PBE0 edges for the vibrating glass. The channel is two mirrored halves, whose backs are capped with hydrogen and face each other across a gap.", "check_against_measurements": {"summary": "Barriers for holes were compared with 18 photoemission values from three groups, mostly of simple oxides on GaN. A change of insulator within one group's values was 0.63 eV off, against 1.03 eV for predicting no change, but among the metal oxides alone it was hardly better than predicting no change. Barriers for electrons failed the same check (1.6 eV off, no better than no change), and oxynitrides, the interface's own dipole and the other properties are unchecked.", "properties": {"barrier for holes": {"bar": "missed, with an error in a change of 0.63 eV, where 0.5 was allowed and predicting no change gives 1.03", "least_change_taken_as_resolved": "0.65 eV"}}, "failed": {"barrier for electrons": "an error in a change of 1.63 eV, against a bar of 0.50 and 1.60 for predicting no change"}}, "known_limit": "Against 12 measured cases on GaN and SiC, ten of this method's conduction edges were within about 0.8 eV, as often high as low. MgO's was about 3 eV too low, and that of an oxide of Al and Ti 1.5 eV too high. So a change in the barrier for electrons between insulators was no better than predicting none. Where our DFT code holds a lanthanide's 4f shell in the core, it uses pslibrary's PAW files with an added f projector. That projector was set by agreement with VASP, so a repeat in VASP isn't wholly independent.", "caveats": ["The learned potential treated Tm as Lu. DFT has Tm with its 4f shell in the core, so the edges leave out any 4f levels.", "By our own rule, a cell is partly crystallised if its cations' strongest Bragg peak is over half a perfect crystal's. Glassy ones have 0.15 to 0.4 of it, and some lie between.", "The hybrid's gaps of these glasses can miss those of real films by about 2 eV either way. Silica's is 9.9 eV against a measured 8.9 (Afanas'ev and Stesmans, 2000), and MgO's barriers on GaN are 2.3 eV for holes and 0.1 for electrons, against a measured 1.2 and 2.8 (Supardan and colleagues, 2019)."], "quench_ps": 13.8, "partly_crystallised": true, "strongest_bragg_peak_of_the_cations": 0.771, "barriers_ev": {"electrons": -0.185, "holes": 2.804}, "r2scan_gap_at_one_k_point_ev": 2.211, "largest_force_left_ev_angstrom": 0.115, "structure_from_learned_potential": {"lattice_angstrom": [[9.228, 5.328, 0.0], [-9.228, 5.328, 0.0], [0.0, 0.0, 44.35]], "sites_fractional": [["Si", 0.9983, 0.5001, 0.6181], ["Si", 0.1646, 0.8364, 0.6186], ["Si", 0.9954, 0.9996, 0.6185], ["Si", 0.163, 0.329, 0.6169], ["Si", 0.3349, 0.6643, 0.6185], ["Si", 0.3353, 0.1684, 0.6174], ["Si", 0.5043, 0.5041, 0.6181], ["Si", 0.6653, 0.8418, 0.6174], ["Si", 0.4933, 0.9973, 0.618], ["Si", 0.6632, 0.3298, 0.6197], ["Si", 0.8306, 0.667, 0.62], ["Si", 0.8313, 0.1672, 0.6176], ["C", 0.1666, 0.6678, 0.6052], ["C", 0.3299, 0.9997, 0.6033], ["C", 0.1653, 0.1641, 0.6036], ["C", 0.3334, 0.4976, 0.604], ["C", 0.4961, 0.8325, 0.6033], ["C", 0.5019, 0.336, 0.6042], ["C", 0.6681, 0.6722, 0.6045], ["C", 0.8333, 0.0031, 0.6031], ["C", 0.6632, 0.1654, 0.6041], ["C", 0.8305, 0.4994, 0.6052], ["C", 0.9965, 0.8319, 0.6046], ["C", 0.9985, 0.3346, 0.6035], ["Si", 0.1668, 0.6671, 0.5617], ["Si", 0.3325, 0.9997, 0.561], ["Si", 0.1663, 0.1658, 0.5611], ["Si", 0.3336, 0.4997, 0.5613], ["Si", 0.4991, 0.8331, 0.5611], ["Si", 0.5006, 0.3339, 0.5614], ["Si", 0.6673, 0.6679, 0.5615], ["Si", 0.8334, 0.0005, 0.561], ["Si", 0.6659, 0.1666, 0.5615], ["Si", 0.8325, 0.4998, 0.5618], ["Si", 0.9991, 0.8329, 0.5617], ["Si", 0.9996, 0.3336, 0.561], ["C", 0.1667, 0.5, 0.5471], ["C", 0.3333, 0.8333, 0.5471], ["C", 0.1667, 1.0, 0.5471], ["C", 0.3333, 0.3333, 0.5471], ["C", 0.5, 0.6667, 0.5471], ["C", 0.5, 0.1667, 0.5471], ["C", 0.6667, 0.5, 0.5471], ["C", 0.8333, 0.8333, 0.5471], ["C", 0.6667, 1.0, 0.5471], ["C", 0.8333, 0.3333, 0.5471], ["C", 0.0, 0.6667, 0.5471], ["C", 0.0, 0.1667, 0.5471], ["Si", 0.1667, 0.5, 0.5044], ["Si", 0.3333, 0.8333, 0.5044], ["Si", 0.1667, 1.0, 0.5044], ["Si", 0.3333, 0.3333, 0.5044], ["Si", 0.5, 0.6667, 0.5044], ["Si", 0.5, 0.1667, 0.5044], ["Si", 0.6667, 0.5, 0.5044], ["Si", 0.8333, 0.8333, 0.5044], ["Si", 0.6667, 1.0, 0.5044], ["Si", 0.8333, 0.3333, 0.5044], ["Si", 0.0, 0.6667, 0.5044], ["Si", 0.0, 0.1667, 0.5044], ["C", 0.1667, 0.6667, 0.4901], ["C", 0.3333, 0.0, 0.4901], ["C", 0.1667, 0.1667, 0.4901], ["C", 0.3333, 0.5, 0.4901], ["C", 0.5, 0.8333, 0.4901], ["C", 0.5, 0.3333, 0.4901], ["C", 0.6667, 0.6667, 0.4901], ["C", 0.8333, 0.0, 0.4901], ["C", 0.6667, 0.1667, 0.4901], ["C", 0.8333, 0.5, 0.4901], ["C", 0.0, 0.8333, 0.4901], ["C", 0.0, 0.3333, 0.4901], ["Si", 0.1667, 0.6667, 0.4476], ["Si", 0.3333, 0.0, 0.4476], ["Si", 0.1667, 0.1667, 0.4476], ["Si", 0.3333, 0.5, 0.4476], ["Si", 0.5, 0.8333, 0.4476], ["Si", 0.5, 0.3333, 0.4476], ["Si", 0.6667, 0.6667, 0.4476], ["Si", 0.8333, 0.0, 0.4476], ["Si", 0.6667, 0.1667, 0.4476], ["Si", 0.8333, 0.5, 0.4476], ["Si", 0.0, 0.8333, 0.4476], ["Si", 0.0, 0.3333, 0.4476], ["C", 1.0, 0.5, 0.4335], ["C", 0.1667, 0.8333, 0.4335], ["C", 0.0, 0.0, 0.4335], ["C", 0.1667, 0.3333, 0.4335], ["C", 0.3333, 0.6667, 0.4335], ["C", 0.3333, 0.1667, 0.4335], ["C", 0.5, 0.5, 0.4335], ["C", 0.6667, 0.8333, 0.4335], ["C", 0.5, 1.0, 0.4335], ["C", 0.6667, 0.3333, 0.4335], ["C", 0.8333, 0.6667, 0.4335], ["C", 0.8333, 0.1667, 0.4335], ["Si", 1.0, 0.5, 0.3908], ["Si", 0.1667, 0.8333, 0.3908], ["Si", 0.0, 0.0, 0.3908], ["Si", 0.1667, 0.3333, 0.3908], ["Si", 0.3333, 0.6667, 0.3908], ["Si", 0.3333, 0.1667, 0.3908], ["Si", 0.5, 0.5, 0.3908], ["Si", 0.6667, 0.8333, 0.3908], ["Si", 0.5, 1.0, 0.3908], ["Si", 0.6667, 0.3333, 0.3908], ["Si", 0.8333, 0.6667, 0.3908], ["Si", 0.8333, 0.1667, 0.3908], ["C", 0.1667, 0.6667, 0.3766], ["C", 0.3333, 0.0, 0.3766], ["C", 0.1667, 0.1667, 0.3766], ["C", 0.3333, 0.5, 0.3766], ["C", 0.5, 0.8333, 0.3766], ["C", 0.5, 0.3333, 0.3766], ["C", 0.6667, 0.6667, 0.3766], ["C", 0.8333, 0.0, 0.3766], ["C", 0.6667, 0.1667, 0.3766], ["C", 0.8333, 0.5, 0.3766], ["C", 0.0, 0.8333, 0.3766], ["C", 0.0, 0.3333, 0.3766], ["H", 0.1667, 0.6667, 0.3525], ["H", 0.3333, 0.0, 0.3525], ["H", 0.1667, 0.1667, 0.3525], ["H", 0.3333, 0.5, 0.3525], ["H", 0.5, 0.8333, 0.3525], ["H", 0.5, 0.3333, 0.3525], ["H", 0.6667, 0.6667, 0.3525], ["H", 0.8333, 0.0, 0.3525], ["H", 0.6667, 0.1667, 0.3525], ["H", 0.8333, 0.5, 0.3525], ["H", 0.0, 0.8333, 0.3525], ["H", 0.0, 0.3333, 0.3525], ["Si", 0.9994, 0.4983, 0.999], ["Si", 0.1687, 0.8349, 0.0008], ["Si", 0.9984, 0.0058, 0.0001], ["Si", 0.1679, 0.3355, 0.0007], ["Si", 0.3345, 0.6686, 0.9988], ["Si", 0.3274, 0.1652, 0.0008], ["Si", 0.4999, 0.4994, 0.0002], ["Si", 0.6682, 0.8323, 0.9999], ["Si", 0.4997, 0.0082, 0.9987], ["Si", 0.6665, 0.3382, 0.9986], ["Si", 0.8428, 0.6729, 0.0004], ["Si", 0.8277, 0.1651, 0.9994], ["C", 0.1676, 0.6666, 0.0137], ["C", 0.3334, 0.0018, 0.0145], ["C", 0.165, 0.169, 0.015], ["C", 0.3348, 0.5034, 0.0138], ["C", 0.5007, 0.8373, 0.0123], ["C", 0.4972, 0.3327, 0.014], ["C", 0.6686, 0.6661, 0.0139], ["C", 0.8305, 0.9999, 0.0143], ["C", 0.6654, 0.1706, 0.0137], ["C", 0.8349, 0.5018, 0.0137], ["C", 0.0047, 0.8408, 0.0145], ["C", 0.9983, 0.3315, 0.0137], ["Si", 0.1669, 0.6663, 0.0565], ["Si", 0.3336, 0.0003, 0.0569], ["Si", 0.1662, 0.1669, 0.0571], ["Si", 0.3336, 0.5008, 0.0567], ["Si", 0.5, 0.8343, 0.056], ["Si", 0.4997, 0.3332, 0.0566], ["Si", 0.667, 0.6664, 0.0566], ["Si", 0.8328, 0.9999, 0.0567], ["Si", 0.6664, 0.1675, 0.0563], ["Si", 0.8335, 0.4999, 0.0563], ["Si", 0.0009, 0.8348, 0.0569], ["Si", 0.9994, 0.3328, 0.0564], ["C", 0.1667, 0.5, 0.0708], ["C", 0.3333, 0.8333, 0.0708], ["C", 0.1667, 1.0, 0.0708], ["C", 0.3333, 0.3333, 0.0708], ["C", 0.5, 0.6667, 0.0708], ["C", 0.5, 0.1667, 0.0708], ["C", 0.6667, 0.5, 0.0708], ["C", 0.8333, 0.8333, 0.0708], ["C", 0.6667, 1.0, 0.0708], ["C", 0.8333, 0.3333, 0.0708], ["C", 0.0, 0.6667, 0.0708], ["C", 0.0, 0.1667, 0.0708], ["Si", 0.1667, 0.5, 0.1135], ["Si", 0.3333, 0.8333, 0.1135], ["Si", 0.1667, 1.0, 0.1135], ["Si", 0.3333, 0.3333, 0.1135], ["Si", 0.5, 0.6667, 0.1135], ["Si", 0.5, 0.1667, 0.1135], ["Si", 0.6667, 0.5, 0.1135], ["Si", 0.8333, 0.8333, 0.1135], ["Si", 0.6667, 1.0, 0.1135], ["Si", 0.8333, 0.3333, 0.1135], ["Si", 0.0, 0.6667, 0.1135], ["Si", 0.0, 0.1667, 0.1135], ["C", 0.1667, 0.6667, 0.1278], ["C", 0.3333, 0.0, 0.1278], ["C", 0.1667, 0.1667, 0.1278], ["C", 0.3333, 0.5, 0.1278], ["C", 0.5, 0.8333, 0.1278], ["C", 0.5, 0.3333, 0.1278], ["C", 0.6667, 0.6667, 0.1278], ["C", 0.8333, 0.0, 0.1278], ["C", 0.6667, 0.1667, 0.1278], ["C", 0.8333, 0.5, 0.1278], ["C", 0.0, 0.8333, 0.1278], ["C", 0.0, 0.3333, 0.1278], ["Si", 0.1667, 0.6667, 0.1703], ["Si", 0.3333, 0.0, 0.1703], ["Si", 0.1667, 0.1667, 0.1703], ["Si", 0.3333, 0.5, 0.1703], ["Si", 0.5, 0.8333, 0.1703], ["Si", 0.5, 0.3333, 0.1703], ["Si", 0.6667, 0.6667, 0.1703], ["Si", 0.8333, 0.0, 0.1703], ["Si", 0.6667, 0.1667, 0.1703], ["Si", 0.8333, 0.5, 0.1703], ["Si", 0.0, 0.8333, 0.1703], ["Si", 0.0, 0.3333, 0.1703], ["C", 1.0, 0.5, 0.1844], ["C", 0.1667, 0.8333, 0.1844], ["C", 0.0, 0.0, 0.1844], ["C", 0.1667, 0.3333, 0.1844], ["C", 0.3333, 0.6667, 0.1844], ["C", 0.3333, 0.1667, 0.1844], ["C", 0.5, 0.5, 0.1844], ["C", 0.6667, 0.8333, 0.1844], ["C", 0.5, 1.0, 0.1844], ["C", 0.6667, 0.3333, 0.1844], ["C", 0.8333, 0.6667, 0.1844], ["C", 0.8333, 0.1667, 0.1844], ["Si", 1.0, 0.5, 0.2271], ["Si", 0.1667, 0.8333, 0.2271], ["Si", 0.0, 0.0, 0.2271], ["Si", 0.1667, 0.3333, 0.2271], ["Si", 0.3333, 0.6667, 0.2271], ["Si", 0.3333, 0.1667, 0.2271], ["Si", 0.5, 0.5, 0.2271], ["Si", 0.6667, 0.8333, 0.2271], ["Si", 0.5, 1.0, 0.2271], ["Si", 0.6667, 0.3333, 0.2271], ["Si", 0.8333, 0.6667, 0.2271], ["Si", 0.8333, 0.1667, 0.2271], ["C", 0.1667, 0.6667, 0.2413], ["C", 0.3333, 0.0, 0.2413], ["C", 0.1667, 0.1667, 0.2413], ["C", 0.3333, 0.5, 0.2413], ["C", 0.5, 0.8333, 0.2413], ["C", 0.5, 0.3333, 0.2413], ["C", 0.6667, 0.6667, 0.2413], ["C", 0.8333, 0.0, 0.2413], ["C", 0.6667, 0.1667, 0.2413], ["C", 0.8333, 0.5, 0.2413], ["C", 0.0, 0.8333, 0.2413], ["C", 0.0, 0.3333, 0.2413], ["H", 0.1667, 0.6667, 0.2654], ["H", 0.3333, 0.0, 0.2654], ["H", 0.1667, 0.1667, 0.2654], ["H", 0.3333, 0.5, 0.2654], ["H", 0.5, 0.8333, 0.2654], ["H", 0.5, 0.3333, 0.2654], ["H", 0.6667, 0.6667, 0.2654], ["H", 0.8333, 0.0, 0.2654], ["H", 0.6667, 0.1667, 0.2654], ["H", 0.8333, 0.5, 0.2654], ["H", 0.0, 0.8333, 0.2654], ["H", 0.0, 0.3333, 0.2654], ["O", 0.4302, 0.8866, 0.7775], ["O", 0.6058, 0.733, 0.7739], ["Tm", 0.883, 0.0113, 0.8658], ["Tm", 0.2387, 0.7147, 0.8069], ["O", 0.0718, 0.774, 0.9043], ["Tm", 0.2605, 0.8789, 0.8735], ["O", 0.4977, 0.4981, 0.9627], ["O", 0.365, 0.7965, 0.903], ["O", 0.2681, 0.586, 0.7718], ["O", 0.7418, 0.5593, 0.8409], ["O", 0.1329, 0.9697, 0.7278], ["Tm", 0.1628, 0.026, 0.6807], ["O", 0.0575, 0.1469, 0.8342], ["O", 0.6583, 0.3239, 0.6572], ["Tm", 0.7061, 0.2541, 0.7469], ["O", 0.818, 0.1534, 0.9627], ["O", 0.8327, 0.1707, 0.6544], ["O", 0.7932, 0.747, 0.7246], ["O", 0.0017, 0.6125, 0.7185], ["O", 0.4207, 0.385, 0.7743], ["Tm", 0.2325, 0.2164, 0.7492], ["Tm", 0.6907, 0.6484, 0.938], ["O", 0.923, 0.8497, 0.8485], ["Tm", 0.9641, 0.2465, 0.8027], ["Tm", 0.5486, 0.8871, 0.9352], ["O", 0.0794, 0.2722, 0.7617], ["O", 0.5971, 0.2291, 0.7974], ["O", 0.2768, 0.0464, 0.8425], ["Tm", 0.783, 0.4303, 0.8114], ["O", 0.9032, 0.3972, 0.777], ["Tm", 0.2481, 0.1895, 0.8715], ["O", 0.3078, 0.1493, 0.9638], ["O", 0.5186, 0.5178, 0.6552], ["O", 0.4979, 0.0217, 0.9614], ["O", 0.6653, 0.8659, 0.6539], ["Tm", 0.5872, 0.0178, 0.8089], ["Tm", 0.78, 0.925, 0.7521], ["O", 0.1628, 0.8434, 0.6562], ["O", 0.7077, 0.9364, 0.8338], ["O", 0.1765, 0.3375, 0.9634], ["Tm", 0.6494, 0.048, 0.6837], ["O", 0.404, 0.3488, 0.9046], ["Tm", 0.5302, 0.8022, 0.8684], ["Mg", 0.4171, 0.2293, 0.8079], ["O", 0.3059, 0.799, 0.7199], ["O", 0.086, 0.67, 0.8491], ["Tm", 0.9682, 0.7519, 0.7495], ["Tm", 0.1494, 0.6618, 0.9343], ["Tm", 0.9958, 0.2105, 0.936], ["Tm", 0.368, 0.4959, 0.8075], ["Tm", 0.5624, 0.5077, 0.8714], ["O", 0.7, 0.9606, 0.8977], ["Tm", 0.6725, 0.7212, 0.6839], ["Tm", 0.3366, 0.4866, 0.93], ["Tm", 0.0574, 0.4673, 0.8628], ["O", 0.8534, 0.2961, 0.711], ["Tm", 0.7432, 0.7366, 0.8137], ["O", 0.9176, 0.8968, 0.7821], ["Tm", 0.3293, 0.4455, 0.6824], ["O", 0.5182, 0.1117, 0.7193], ["O", 0.3448, 0.1698, 0.6541], ["O", 0.3082, 0.0604, 0.9037], ["O", 0.0521, 0.0987, 0.9016], ["O", 0.1276, 0.4391, 0.9072], ["O", 0.7608, 0.0951, 0.7757], ["O", 0.1496, 0.3167, 0.6535], ["O", 0.4825, 0.9926, 0.6544], ["O", 0.6664, 0.8201, 0.9628], ["O", 0.8652, 0.6927, 0.9643], ["Mg", 0.9098, 0.6818, 0.8716], ["O", 0.3358, 0.6512, 0.6553], ["O", 0.6529, 0.3417, 0.9623], ["O", 0.4046, 0.8587, 0.8393], ["O", 0.1658, 0.4757, 0.7023], ["O", 0.0004, 0.0254, 0.9631], ["O", 0.2728, 0.0954, 0.7807], ["O", 0.9907, 0.996, 0.6552], ["O", 0.6412, 0.8957, 0.7155], ["O", 0.6545, 0.4064, 0.7199], ["Tm", 0.121, 0.9619, 0.9337], ["O", 0.8195, 0.659, 0.6576], ["Tm", 0.1884, 0.6834, 0.6826], ["Tm", 0.0688, 0.463, 0.7436], ["O", 0.0076, 0.4971, 0.9627], ["O", 0.1758, 0.4745, 0.8262], ["O", 0.7791, 0.59, 0.7799], ["O", 0.3164, 0.2575, 0.7055], ["Tm", 0.3266, 0.9688, 0.7478], ["Mg", 0.9945, 0.3249, 0.6767], ["Mg", 0.4957, 0.2525, 0.6886], ["O", 0.3393, 0.6693, 0.9606], ["O", 0.1289, 0.801, 0.7842], ["O", 0.4881, 0.5929, 0.7148], ["O", 0.7471, 0.5785, 0.8998], ["Tm", 0.8251, 0.4916, 0.6867], ["O", 0.1744, 0.8342, 0.9637], ["Tm", 0.476, 0.2221, 0.9339], ["O", 0.5216, 0.6485, 0.9044], ["Tm", 0.6077, 0.5419, 0.748], ["Tm", 0.4398, 0.7361, 0.7419], ["Tm", 0.0973, 0.9649, 0.8119], ["O", 0.8707, 0.3173, 0.8396], ["O", 0.9955, 0.4975, 0.6559], ["O", 0.5296, 0.6426, 0.8382], ["O", 0.397, 0.3491, 0.8391]]}, "structure_after_r2scan": {"lattice_angstrom": [[9.228, 5.328, 0.0], [-9.228, 5.328, 0.0], [0.0, 0.0, 44.35]], "sites_fractional": [["Si", 0.998, 0.4977, 0.6179], ["Si", 0.1655, 0.8344, 0.6184], ["Si", 0.9959, 0.9977, 0.6183], ["Si", 0.1625, 0.3265, 0.6165], ["Si", 0.3356, 0.662, 0.6185], ["Si", 0.3353, 0.167, 0.617], ["Si", 0.5046, 0.5023, 0.6177], ["Si", 0.6657, 0.8406, 0.6172], ["Si", 0.4942, 0.9968, 0.6179], ["Si", 0.6631, 0.3277, 0.6193], ["Si", 0.8313, 0.6653, 0.6197], ["Si", 0.8318, 0.1653, 0.6169], ["C", 0.1669, 0.6659, 0.6053], ["C", 0.3306, 0.9985, 0.6033], ["C", 0.1653, 0.1624, 0.6034], ["C", 0.3333, 0.4958, 0.6039], ["C", 0.4964, 0.8314, 0.6035], ["C", 0.5019, 0.3344, 0.604], ["C", 0.6685, 0.6711, 0.6045], ["C", 0.8337, 0.0011, 0.6029], ["C", 0.6635, 0.1638, 0.6039], ["C", 0.8306, 0.4978, 0.6052], ["C", 0.9974, 0.8305, 0.6047], ["C", 0.9986, 0.3331, 0.6033], ["Si", 0.1669, 0.6668, 0.5617], ["Si", 0.3326, 0.9994, 0.5611], ["Si", 0.1663, 0.1654, 0.5611], ["Si", 0.3336, 0.4992, 0.5613], ["Si", 0.4991, 0.8328, 0.5612], ["Si", 0.5005, 0.3335, 0.5613], ["Si", 0.6674, 0.6678, 0.5615], ["Si", 0.8336, 0.0001, 0.5609], ["Si", 0.6659, 0.1661, 0.5614], ["Si", 0.8325, 0.4995, 0.5618], ["Si", 0.9993, 0.8326, 0.5617], ["Si", 0.9995, 0.3333, 0.5609], ["C", 0.1667, 0.5, 0.5471], ["C", 0.3333, 0.8333, 0.5471], ["C", 0.1667, 1.0, 0.5471], ["C", 0.3333, 0.3333, 0.5471], ["C", 0.5, 0.6667, 0.5471], ["C", 0.5, 0.1667, 0.5471], ["C", 0.6667, 0.5, 0.5471], ["C", 0.8333, 0.8333, 0.5471], ["C", 0.6667, 1.0, 0.5471], ["C", 0.8333, 0.3333, 0.5471], ["C", 0.0, 0.6667, 0.5471], ["C", 0.0, 0.1667, 0.5471], ["Si", 0.1667, 0.5, 0.5044], ["Si", 0.3333, 0.8333, 0.5044], ["Si", 0.1667, 1.0, 0.5044], ["Si", 0.3333, 0.3333, 0.5044], ["Si", 0.5, 0.6667, 0.5044], ["Si", 0.5, 0.1667, 0.5044], ["Si", 0.6667, 0.5, 0.5044], ["Si", 0.8333, 0.8333, 0.5044], ["Si", 0.6667, 1.0, 0.5044], ["Si", 0.8333, 0.3333, 0.5044], ["Si", 0.0, 0.6667, 0.5044], ["Si", 0.0, 0.1667, 0.5044], ["C", 0.1667, 0.6667, 0.4901], ["C", 0.3333, 0.0, 0.4901], ["C", 0.1667, 0.1667, 0.4901], ["C", 0.3333, 0.5, 0.4901], ["C", 0.5, 0.8333, 0.4901], ["C", 0.5, 0.3333, 0.4901], ["C", 0.6667, 0.6667, 0.4901], ["C", 0.8333, 0.0, 0.4901], ["C", 0.6667, 0.1667, 0.4901], ["C", 0.8333, 0.5, 0.4901], ["C", 0.0, 0.8333, 0.4901], ["C", 0.0, 0.3333, 0.4901], ["Si", 0.1667, 0.6667, 0.4476], ["Si", 0.3333, 0.0, 0.4476], ["Si", 0.1667, 0.1667, 0.4476], ["Si", 0.3333, 0.5, 0.4476], ["Si", 0.5, 0.8333, 0.4476], ["Si", 0.5, 0.3333, 0.4476], ["Si", 0.6667, 0.6667, 0.4476], ["Si", 0.8333, 0.0, 0.4476], ["Si", 0.6667, 0.1667, 0.4476], ["Si", 0.8333, 0.5, 0.4476], ["Si", 0.0, 0.8333, 0.4476], ["Si", 0.0, 0.3333, 0.4476], ["C", 1.0, 0.5, 0.4335], ["C", 0.1667, 0.8333, 0.4335], ["C", 0.0, 0.0, 0.4335], ["C", 0.1667, 0.3333, 0.4335], ["C", 0.3333, 0.6667, 0.4335], ["C", 0.3333, 0.1667, 0.4335], ["C", 0.5, 0.5, 0.4335], ["C", 0.6667, 0.8333, 0.4335], ["C", 0.5, 1.0, 0.4335], ["C", 0.6667, 0.3333, 0.4335], ["C", 0.8333, 0.6667, 0.4335], ["C", 0.8333, 0.1667, 0.4335], ["Si", 1.0, 0.5, 0.3908], ["Si", 0.1667, 0.8333, 0.3908], ["Si", 0.0, 0.0, 0.3908], ["Si", 0.1667, 0.3333, 0.3908], ["Si", 0.3333, 0.6667, 0.3908], ["Si", 0.3333, 0.1667, 0.3908], ["Si", 0.5, 0.5, 0.3908], ["Si", 0.6667, 0.8333, 0.3908], ["Si", 0.5, 1.0, 0.3908], ["Si", 0.6667, 0.3333, 0.3908], ["Si", 0.8333, 0.6667, 0.3908], ["Si", 0.8333, 0.1667, 0.3908], ["C", 0.1667, 0.6667, 0.3766], ["C", 0.3333, 0.0, 0.3766], ["C", 0.1667, 0.1667, 0.3766], ["C", 0.3333, 0.5, 0.3766], ["C", 0.5, 0.8333, 0.3766], ["C", 0.5, 0.3333, 0.3766], ["C", 0.6667, 0.6667, 0.3766], ["C", 0.8333, 0.0, 0.3766], ["C", 0.6667, 0.1667, 0.3766], ["C", 0.8333, 0.5, 0.3766], ["C", 0.0, 0.8333, 0.3766], ["C", 0.0, 0.3333, 0.3766], ["H", 0.1667, 0.6667, 0.3525], ["H", 0.3333, 0.0, 0.3525], ["H", 0.1667, 0.1667, 0.3525], ["H", 0.3333, 0.5, 0.3525], ["H", 0.5, 0.8333, 0.3525], ["H", 0.5, 0.3333, 0.3525], ["H", 0.6667, 0.6667, 0.3525], ["H", 0.8333, 0.0, 0.3525], ["H", 0.6667, 0.1667, 0.3525], ["H", 0.8333, 0.5, 0.3525], ["H", 0.0, 0.8333, 0.3525], ["H", 0.0, 0.3333, 0.3525], ["Si", 0.9986, 0.4963, 0.9992], ["Si", 0.1696, 0.8338, 0.0011], ["Si", 0.9988, 0.005, 0.0004], ["Si", 0.1682, 0.3343, 0.0008], ["Si", 0.3353, 0.6676, 0.9988], ["Si", 0.3268, 0.1632, 0.0011], ["Si", 0.4987, 0.4968, 0.0008], ["Si", 0.6693, 0.8299, 0.9998], ["Si", 0.5005, 0.0086, 0.9987], ["Si", 0.6678, 0.3386, 0.9988], ["Si", 0.8452, 0.6729, 0.0005], ["Si", 0.8267, 0.1625, 0.9993], ["C", 0.1678, 0.6651, 0.0136], ["C", 0.334, 0.0007, 0.0146], ["C", 0.1654, 0.1684, 0.0151], ["C", 0.3346, 0.5024, 0.0139], ["C", 0.502, 0.8369, 0.0119], ["C", 0.4971, 0.3307, 0.0141], ["C", 0.6691, 0.6642, 0.0138], ["C", 0.8305, 0.9983, 0.0143], ["C", 0.6663, 0.1707, 0.0136], ["C", 0.8355, 0.5015, 0.0139], ["C", 0.0058, 0.8404, 0.0146], ["C", 0.998, 0.3297, 0.0135], ["Si", 0.1669, 0.666, 0.0565], ["Si", 0.3337, 0.0001, 0.0569], ["Si", 0.1662, 0.1668, 0.0572], ["Si", 0.3334, 0.5006, 0.0568], ["Si", 0.5002, 0.8343, 0.0559], ["Si", 0.4994, 0.3325, 0.0567], ["Si", 0.6672, 0.666, 0.0566], ["Si", 0.8327, 0.9995, 0.0567], ["Si", 0.6666, 0.1675, 0.0563], ["Si", 0.8336, 0.4998, 0.0564], ["Si", 0.0012, 0.8349, 0.0569], ["Si", 0.9991, 0.3322, 0.0564], ["C", 0.1667, 0.5, 0.0708], ["C", 0.3333, 0.8333, 0.0708], ["C", 0.1667, 1.0, 0.0708], ["C", 0.3333, 0.3333, 0.0708], ["C", 0.5, 0.6667, 0.0708], ["C", 0.5, 0.1667, 0.0708], ["C", 0.6667, 0.5, 0.0708], ["C", 0.8333, 0.8333, 0.0708], ["C", 0.6667, 1.0, 0.0708], ["C", 0.8333, 0.3333, 0.0708], ["C", 0.0, 0.6667, 0.0708], ["C", 0.0, 0.1667, 0.0708], ["Si", 0.1667, 0.5, 0.1135], ["Si", 0.3333, 0.8333, 0.1135], ["Si", 0.1667, 1.0, 0.1135], ["Si", 0.3333, 0.3333, 0.1135], ["Si", 0.5, 0.6667, 0.1135], ["Si", 0.5, 0.1667, 0.1135], ["Si", 0.6667, 0.5, 0.1135], ["Si", 0.8333, 0.8333, 0.1135], ["Si", 0.6667, 1.0, 0.1135], ["Si", 0.8333, 0.3333, 0.1135], ["Si", 0.0, 0.6667, 0.1135], ["Si", 0.0, 0.1667, 0.1135], ["C", 0.1667, 0.6667, 0.1278], ["C", 0.3333, 0.0, 0.1278], ["C", 0.1667, 0.1667, 0.1278], ["C", 0.3333, 0.5, 0.1278], ["C", 0.5, 0.8333, 0.1278], ["C", 0.5, 0.3333, 0.1278], ["C", 0.6667, 0.6667, 0.1278], ["C", 0.8333, 0.0, 0.1278], ["C", 0.6667, 0.1667, 0.1278], ["C", 0.8333, 0.5, 0.1278], ["C", 0.0, 0.8333, 0.1278], ["C", 0.0, 0.3333, 0.1278], ["Si", 0.1667, 0.6667, 0.1703], ["Si", 0.3333, 0.0, 0.1703], ["Si", 0.1667, 0.1667, 0.1703], ["Si", 0.3333, 0.5, 0.1703], ["Si", 0.5, 0.8333, 0.1703], ["Si", 0.5, 0.3333, 0.1703], ["Si", 0.6667, 0.6667, 0.1703], ["Si", 0.8333, 0.0, 0.1703], ["Si", 0.6667, 0.1667, 0.1703], ["Si", 0.8333, 0.5, 0.1703], ["Si", 0.0, 0.8333, 0.1703], ["Si", 0.0, 0.3333, 0.1703], ["C", 1.0, 0.5, 0.1844], ["C", 0.1667, 0.8333, 0.1844], ["C", 0.0, 0.0, 0.1844], ["C", 0.1667, 0.3333, 0.1844], ["C", 0.3333, 0.6667, 0.1844], ["C", 0.3333, 0.1667, 0.1844], ["C", 0.5, 0.5, 0.1844], ["C", 0.6667, 0.8333, 0.1844], ["C", 0.5, 1.0, 0.1844], ["C", 0.6667, 0.3333, 0.1844], ["C", 0.8333, 0.6667, 0.1844], ["C", 0.8333, 0.1667, 0.1844], ["Si", 1.0, 0.5, 0.2271], ["Si", 0.1667, 0.8333, 0.2271], ["Si", 0.0, 0.0, 0.2271], ["Si", 0.1667, 0.3333, 0.2271], ["Si", 0.3333, 0.6667, 0.2271], ["Si", 0.3333, 0.1667, 0.2271], ["Si", 0.5, 0.5, 0.2271], ["Si", 0.6667, 0.8333, 0.2271], ["Si", 0.5, 1.0, 0.2271], ["Si", 0.6667, 0.3333, 0.2271], ["Si", 0.8333, 0.6667, 0.2271], ["Si", 0.8333, 0.1667, 0.2271], ["C", 0.1667, 0.6667, 0.2413], ["C", 0.3333, 0.0, 0.2413], ["C", 0.1667, 0.1667, 0.2413], ["C", 0.3333, 0.5, 0.2413], ["C", 0.5, 0.8333, 0.2413], ["C", 0.5, 0.3333, 0.2413], ["C", 0.6667, 0.6667, 0.2413], ["C", 0.8333, 0.0, 0.2413], ["C", 0.6667, 0.1667, 0.2413], ["C", 0.8333, 0.5, 0.2413], ["C", 0.0, 0.8333, 0.2413], ["C", 0.0, 0.3333, 0.2413], ["H", 0.1667, 0.6667, 0.2654], ["H", 0.3333, 0.0, 0.2654], ["H", 0.1667, 0.1667, 0.2654], ["H", 0.3333, 0.5, 0.2654], ["H", 0.5, 0.8333, 0.2654], ["H", 0.5, 0.3333, 0.2654], ["H", 0.6667, 0.6667, 0.2654], ["H", 0.8333, 0.0, 0.2654], ["H", 0.6667, 0.1667, 0.2654], ["H", 0.8333, 0.5, 0.2654], ["H", 0.0, 0.8333, 0.2654], ["H", 0.0, 0.3333, 0.2654], ["O", 0.4326, 0.8775, 0.7776], ["O", 0.6093, 0.7238, 0.7738], ["Tm", 0.8894, 0.0094, 0.8655], ["Tm", 0.2416, 0.705, 0.8072], ["O", 0.0751, 0.7704, 0.9046], ["Tm", 0.2645, 0.8724, 0.8742], ["O", 0.4941, 0.492, 0.9633], ["O", 0.375, 0.7969, 0.9032], ["O", 0.2721, 0.5763, 0.7719], ["O", 0.7465, 0.553, 0.8411], ["O", 0.1334, 0.9601, 0.728], ["Tm", 0.1641, 0.0194, 0.6803], ["O", 0.0641, 0.1399, 0.8339], ["O", 0.6593, 0.3212, 0.6568], ["Tm", 0.7092, 0.2435, 0.7466], ["O", 0.813, 0.1459, 0.9625], ["O", 0.8336, 0.1684, 0.6537], ["O", 0.7941, 0.7347, 0.7243], ["O", 0.001, 0.6, 0.7186], ["O", 0.4217, 0.375, 0.7744], ["Tm", 0.2329, 0.2043, 0.7494], ["Tm", 0.6906, 0.6341, 0.9391], ["O", 0.9254, 0.8432, 0.8489], ["Tm", 0.963, 0.2321, 0.8025], ["Tm", 0.5578, 0.8912, 0.9362], ["O", 0.0783, 0.2601, 0.7614], ["O", 0.6007, 0.2211, 0.7981], ["O", 0.2833, 0.0407, 0.8428], ["Tm", 0.7871, 0.422, 0.8118], ["O", 0.9064, 0.3869, 0.7772], ["Tm", 0.2529, 0.1836, 0.8721], ["O", 0.3065, 0.1457, 0.964], ["O", 0.519, 0.5155, 0.6549], ["O", 0.4994, 0.0243, 0.9612], ["O", 0.6664, 0.8638, 0.6539], ["Tm", 0.589, 0.0098, 0.809], ["Tm", 0.7849, 0.9167, 0.7519], ["O", 0.1646, 0.8388, 0.6561], ["O", 0.7135, 0.931, 0.8336], ["O", 0.1763, 0.3352, 0.9634], ["Tm", 0.6542, 0.0424, 0.6831], ["O", 0.4067, 0.3449, 0.905], ["Tm", 0.537, 0.799, 0.8691], ["Mg", 0.42, 0.2199, 0.8084], ["O", 0.3045, 0.7866, 0.7204], ["O", 0.0883, 0.6622, 0.8491], ["Tm", 0.9692, 0.7403, 0.7496], ["Tm", 0.1494, 0.6569, 0.9353], ["Tm", 0.9948, 0.2043, 0.9367], ["Tm", 0.3729, 0.4887, 0.8078], ["Tm", 0.5661, 0.502, 0.8719], ["O", 0.7078, 0.9641, 0.8976], ["Tm", 0.6717, 0.7158, 0.6833], ["Tm", 0.3382, 0.4845, 0.9304], ["Tm", 0.0584, 0.4576, 0.8629], ["O", 0.8524, 0.2819, 0.7106], ["Tm", 0.7466, 0.7288, 0.8139], ["O", 0.9212, 0.8876, 0.7825], ["Tm", 0.3292, 0.4343, 0.682], ["O", 0.5189, 0.1013, 0.7195], ["O", 0.3433, 0.1685, 0.6539], ["O", 0.3107, 0.0551, 0.904], ["O", 0.0559, 0.0959, 0.9016], ["O", 0.13, 0.4359, 0.9075], ["O", 0.7608, 0.0845, 0.7754], ["O", 0.1491, 0.3119, 0.653], ["O", 0.4867, 0.996, 0.6545], ["O", 0.6684, 0.8135, 0.9626], ["O", 0.8718, 0.6953, 0.9643], ["Mg", 0.9139, 0.6758, 0.8723], ["O", 0.3358, 0.6458, 0.6554], ["O", 0.6564, 0.348, 0.9623], ["O", 0.4078, 0.8507, 0.8395], ["O", 0.1662, 0.4672, 0.702], ["O", 0.0014, 0.0245, 0.9633], ["O", 0.2758, 0.0848, 0.7811], ["O", 0.9925, 0.9932, 0.6551], ["O", 0.6449, 0.8864, 0.7152], ["O", 0.6559, 0.3953, 0.7199], ["Tm", 0.1216, 0.9582, 0.9346], ["O", 0.8206, 0.6556, 0.6575], ["Tm", 0.1876, 0.6755, 0.6823], ["Tm", 0.0738, 0.4552, 0.7438], ["O", 0.0047, 0.4925, 0.9627], ["O", 0.1794, 0.4674, 0.8264], ["O", 0.7814, 0.5814, 0.78], ["O", 0.3182, 0.248, 0.7058], ["Tm", 0.3285, 0.9586, 0.7478], ["Mg", 0.9949, 0.3199, 0.6761], ["Mg", 0.4967, 0.2415, 0.6883], ["O", 0.3401, 0.667, 0.9604], ["O", 0.1303, 0.7903, 0.7846], ["O", 0.4887, 0.583, 0.7146], ["O", 0.7504, 0.5686, 0.9003], ["Tm", 0.8241, 0.4871, 0.6861], ["O", 0.1769, 0.8318, 0.9639], ["Tm", 0.4772, 0.2166, 0.9351], ["O", 0.5289, 0.6449, 0.9046], ["Tm", 0.6086, 0.5309, 0.7477], ["Tm", 0.4435, 0.728, 0.7419], ["Tm", 0.1013, 0.9544, 0.8124], ["O", 0.8715, 0.3031, 0.8398], ["O", 0.9954, 0.4935, 0.6559], ["O", 0.5341, 0.6371, 0.8387], ["O", 0.4018, 0.3427, 0.8393]]}, "definitions": "The barrier for holes is the channel's valence edge less the insulator's, and that for electrons is the insulator's conduction edge less the channel's. By our own rule, the glass's valence edge passes over one filled level for every 20 anions, which in oxides usually puts it 0.2 to 0.7 eV under the highest, and with nitrogen can put it further. Its conduction edge passes over up to as many empty levels that are spread over fewer than ten atoms.", "run_times": ["r²SCAN and HSE06 on the channel's crystal in our DFT code (8 atoms): 8 s on 16 vCPUs (Intel Xeon).", "melt, quench and vibrations of the glass with PET-MAD, 6 runs (98 atoms): 1,657 to 2,097 s each on 4 vCPUs (AMD EPYC).", "r²SCAN relaxation of the glass in our DFT code, 6 runs (98 atoms): 132 to 425 s each on 16 vCPUs (AMD EPYC, Intel Xeon).", "levels of the glass in our DFT code, once with HSE06 and twice with dielectric-dependent PBE0, 6 runs (98 atoms): 225 to 449 s each on 16 vCPUs (AMD EPYC, Intel Xeon).", "melt and quench of the insulator on the channel with PET-MAD, 10 runs (273 atoms): 746 to 1,688 s each on 16 vCPUs (AMD EPYC, Intel Xeon).", "r²SCAN relaxation of the stack in our DFT code, 10 runs (369 atoms): 211 to 372 s each on 16 vCPUs (AMD EPYC, Intel Xeon)."]}